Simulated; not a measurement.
{"formula": "Pa2IBr8", "space_group": "C2/m", "property": "magnetic ground state among collinear orders", "method": {"name": "r²SCAN+rVV10", "program": "dft", "known_error": "On compounds of Ce, Yb and the actinides in our tests, it told rightly whether a magnet has a net moment or is an antiferromagnet in 29 of 41, and gave moments to 30 of 43 that have no magnetic order. Its competing phases and elements may have used any of our builds. Put on one zero, their energies agreed within 0.13 meV per atom in nine of ten, but about one magnetic run in fifty ended in another state."}, "notes": ["The moments are spins alone, and a site's is that within a sphere whose radius is about 0.4 of its atom's shortest bond.", "The values with spin–orbit coupling rest on a further run, with no atom moved and the spins started along c. All the others leave it out.", "Few compounds of Pa have been made, so a missing competing phase is likelier than usual.", "A partly filled 5f shell has several states in r²SCAN, and a calculation can end in one that is up to 0.1 eV per atom above the lowest, with another gap and another ranking of the magnetic orders.", "The moments on protactinium are the spins alone, without the orbital moment, which opposes the spin and is usually as large or larger. The real moments on protactinium, and their order, may be quite different, or they may vanish.", "r²SCAN puts the filled 5f levels of protactinium too high and the empty ones too low, so the real gap may be much wider than r²SCAN's, as it was by 1.5 to 2 eV in our tests of three dioxides."], "caution": "Some of these results are doubtful; see the notes after them.", "structure": {"cell": {"a": 7.856, "b": 12.035, "c": 9.558, "beta": 99.05}, "sites": [["Pa", "4i", 0.1316, 0, 0.711], ["I", "2a", 0, 0, 0], ["Br", "4i", 0.2191, 0, 0.4347], ["Br", "4i", 0.4653, 0, 0.812], ["Br", "8j", 0.119, 0.2212, 0.7076]], "relaxed_in": "r²SCAN+rVV10", "starting_structure": "a calculated one from the Alexandria database"}, "values": {"magnetic_order": "ferromagnetic", "kind_of_order_is_decided_in_this_method": false, "net_moment_μB_per_formula_unit": 1.0, "magnetisation_T": 0.026, "site_moments_μB": {"Pa": 0.47}, "with_spin_orbit": {"sizes_of_spin_moments_μB": {"Pa": 0.36}, "net_spin_moment_μB_per_formula_unit": 0.8}, "without_it_on_the_same_k_points": {"sizes_of_spin_moments_μB": {"Pa": 0.47}, "net_spin_moment_μB_per_formula_unit": 1.0}, "list_of_orders": [{"order": "spins opposed in none of the Pa–Pa pairs at 4.23 Å, none at 6.20 Å and half at 7.19 Å", "energy_meV_per_magnetic_atom": 0.0}, {"order": "spins opposed in none of the Pa–Pa pairs at 4.23 Å, none at 6.20 Å and all at 7.19 Å", "energy_meV_per_magnetic_atom": 0.0}, {"order": "parallel spins", "energy_meV_per_magnetic_atom": 0}, {"order": "spins opposed in none of the Pa–Pa pairs at 4.23 Å, all at 6.20 Å and none at 7.19 Å", "energy_meV_per_magnetic_atom": 0.5}]}, "ground_state": {"method": "r²SCAN+rVV10", "program": "dft", "energy_above_hull_meV_per_atom": 80}, "notes_on_the_results": {"notes": ["By their coarse meshes of k-points, the list's energies can be several meV off.", "The lowest orders that were compared lie within 1 meV per magnetic atom of each other, so in this method the crystal would order only below about 10 K, if at all, unless other pairs of spins couple more strongly.", "The crystal's relaxation moved far from the starting structure.", "The magnetic order is undecided, since the lowest states are too close to rank with confidence. One of them has opposed spins and no net moment, and the values are for another. The pairs that I bridges at over 140° are Pa–I–Pa at 6.20 Å (180°).", "This is the lowest state found from 19 collinear starts. The list's distances and energies, per Pa, are from rougher runs with fewer k-points, on the structure relaxed from parallel spins. With the full k-points, and relaxed only where that promised a gain, the best other state lies within 0.1 meV per Pa of it. In the rougher runs, an opposed order at +0.5 meV per Pa has a gap in r²SCAN+rVV10 that is 0.11 eV wider than parallel spins'. The list leaves out further states, from +0.5 up."]}}